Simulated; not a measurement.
{"formula": "Ti6CoNi5", "space_group": "C2/m", "property": "plasma frequency and Fermi velocity", "method": {"name": "r²SCAN", "program": "The DFT code and BoltzTraP2 26.3.1", "known_error": "In our tests on 28 metals, its plasma frequencies missed the measured ones by 13% in the median and were mostly too high, most of all in the magnets Fe and FeSn, at 1.7 and 2.6 times the measured."}, "notes": ["BoltzTraP2 interpolated the bands from 2684 irreducible k-points. The sums over the Fermi surface are at 300 K, without spin–orbit coupling. The plasma frequency is Drude's, unscreened. All electrons are taken to have one mean free path λ, which isn't calculated. Correlations that make electrons heavier are left out.", "These are the figures of the magnetic order that is given, and can change much with that order.", "The remaining notes are on the crystal's structure and ground state.", "r²SCAN puts the magnetic metals Cr, Fe and Co too low in energy beside many of their compounds, so one that has been made can seem unstable, most of all where that element is among its competing phases.", "r²SCAN can give a metal moments that are too large, or that the real one lacks, and can choose the wrong order."], "caution": "The crystal's structure or ground state is in some doubt; see the notes after the results.", "values": {"plasma_frequency_eV": 2.92, "rms_fermi_velocity_1e5_m_per_s": 2.45, "resistivity_times_mean_free_path_1e-16_ohm_m2": 16.1, "lowest_plasma_frequency_eV": 2.09, "highest_plasma_frequency_eV": 3.46, "resistivity_times_mean_free_path_along_best_axis_1e-16_ohm_m2": 12.0, "resistivity_times_mean_free_path_along_worst_axis_1e-16_ohm_m2": 27.0, "spin_polarisation_of_current_percent": -32}, "structure": {"cell": {"a": 13.745, "b": 4.147, "c": 6.368, "beta": 117.89}, "sites": [["Ti", "4i", 0.1601, 0, 0.9117], ["Ti", "4i", 0.178, 0, 0.4286], ["Ti", "4i", 0.4816, 0, 0.734], ["Co", "2a", 0, 0, 0], ["Ni", "2c", 0, 0, 0.5], ["Ni", "4i", 0.3356, 0, 0.8755], ["Ni", "4i", 0.337, 0, 0.2973]], "relaxed_in": "r²SCAN", "starting_structure": "a calculated one from the Alexandria database"}, "ground_state": {"method": "r²SCAN", "program": "dft", "energy_above_hull_meV_per_atom": 43, "magnetic_order": "ferrimagnetic", "kind_of_order_is_decided_in_this_method": false}, "notes_on_the_results": {"notes": ["The plasma frequency is 3.46 eV along b, 3.03 at 5° from the normal to the bc plane and 2.09 at 5° from c, with a root mean square of 2.92.", "The resistivity times λ is 12.0 × 10⁻¹⁶ Ω m² along b, 15.3 at 8° from the normal to the bc plane and 27.0 at 8° from c, with a harmonic mean of 16.1.", "The mean plasma frequency is 1.70 eV for the majority spin and 2.37 eV for the minority spin, which add in squares. In these sums the two spins have 0.38 and 0.35 states per eV and atom, with root-mean-square velocities of 1.98 and 2.88 × 10⁵ m/s. With one relaxation time, the current's spin polarisation is 32%, in favour of the minority spin.", "The remaining notes are on the crystal's structure and ground state.", "The magnetic order is undecided, since the lowest states are too close to rank with confidence."]}, "run_times": {"this_property": ["r²SCAN single point with band energies, 14 runs (12 atoms, 576 k-points, spin-polarised): from 42 s (bands at 137 k-points) to 75 s (bands at 317 k-points) on 16 vCPUs, summing to 13 min.", "BoltzTraP2, band interpolation and Boltzmann transport, 4 runs (12 atoms, 19 bands): from 8 s (137 irreducible k-points) to 44 s (2,684 irreducible k-points) on 4 vCPUs (AMD EPYC), summing to 74 s.", "Together these used 3.5 vCPU-hours."]}}